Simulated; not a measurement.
{"formula": "Ca5(AsO4)3F", "space_group": "P-1", "property": "surface energy and band edges", "of": {"face": "(1 0 1)", "termination": "half a plane of O, with Ca at 0.30 Å, half a plane of O at 0.78 Å and O at 1.00 Å beneath it as cut"}, "method": {"name": "r²SCAN on a slab, with HSE06 for the band edges that are marked so", "program": "dft", "known_error": "In our tests on ten faces, ionisation energies were on average 0.4 eV off in HSE06 and 0.8 in r²SCAN, and up to 1.1 and 1.7 too low (MgO), and seven faces' affinities 0.3 and 0.4 eV off on average, and up to 0.9 and 1.2; the surface energy is untested."}, "notes": ["The band edges are the crystal's own, and leave out the face's states in the gap.", "The cut isn't flat, but goes round some atoms.", "The cut breaks 15.5 Ca–O (2.30 to 2.74 Å) and 1.9 Ca–F (2.30 Å) bonds per nm², for the two new faces together.", "The slab is bare and stoichiometric. A learned potential (PET-OMat) chose its cut and starting positions, from which r²SCAN relaxed it, with its middle held. A reconstruction may have been missed.", "The remaining notes are on the crystal's structure and ground state.", "The gap in r²SCAN is typically 20 to 30% too narrow, by our tests."], "caution": "Some of these results are doubtful; see the notes after them.", "values": {"surface_energy_J_per_m2": 0.85, "ionisation_energy_eV": 6.78, "electron_affinity_eV": 1.72, "ionisation_energy_hse06_eV": 7.61, "electron_affinity_hse06_eV": 1.38, "gap_at_face_eV": 4.59, "filled_surface_states_above_valence_top_eV": 0.33, "empty_surface_states_below_conduction_bottom_eV": 0.14, "tensile_surface_stress_averaged_over_directions_N_per_m": -0.6, "outer_atoms_move_out_from_slab_middle_A": {"O": -0.03}}, "structure": {"cell": {"a": 6.98, "b": 9.558, "c": 9.653, "alpha": 60.55, "beta": 88.09, "gamma": 89}, "sites": [["Ca", "2i", 0.0022, 0.311, 0.3455], ["Ca", "2i", 0.2328, 0.749, 0.2477], ["Ca", "2i", 0.2442, 0.0077, 0.7556], ["Ca", "2i", 0.2665, 0.228, 1.006], ["Ca", "2i", 0.4958, 0.3563, 0.3006], ["As", "2i", 0.2258, 0.6283, 0.9735], ["As", "2i", 0.2631, 0.3891, 0.6303], ["As", "2i", 0.2632, 0.9737, 0.3959], ["O", "2i", 0.0509, 0.7679, 0.8981], ["O", "2i", 0.0515, 0.903, 0.3746], ["O", "2i", 0.0981, 0.2774, 0.7727], ["O", "2i", 0.2188, 0.5186, 0.879], ["O", "2i", 0.2161, 0.5191, 0.1737], ["O", "2i", 0.2116, 0.5877, 0.5324], ["O", "2i", 0.2575, 0.1745, 0.3125], ["O", "2i", 0.2789, 0.3125, 0.5065], ["O", "2i", 0.2956, 0.8757, 0.595], ["O", "2i", 0.4271, 0.9248, 0.2954], ["O", "2i", 0.4364, 0.7278, 0.9141], ["O", "2i", 0.4625, 0.3695, 0.7343], ["F", "2i", 0.2556, 0.9821, 0.0063]], "relaxed_in": "r²SCAN", "starting_structure": "a measured one from the Crystallography Open Database", "slab": {"atoms": 126, "thickness_A": 16.3, "surface_cell": {"a": 9.56, "b": 11.72, "gamma": 66.8}}}, "ground_state": {"method": "r²SCAN", "program": "dft", "energy_above_hull_meV_per_atom": 0, "magnetic_order": "none"}, "notes_on_the_results": {"notes": ["The surface stress isn't converged with thickness: a thinner slab gives -0.3 N/m."]}, "run_times": {"this_property": ["The learned potential PET-OMat, first guess at the structure, which DFT may not use (42 atoms): 17 s on 4 vCPUs (AMD EPYC).", "The learned potential PET-OMat, screening and relaxations of candidate slabs, 3 runs (at most 128 atoms): from 2.8 min (1 face) to 18 min (12 faces) on 16 vCPUs (AMD EPYC), summing to 25 min.", "r²SCAN relaxation in a fixed cell, 8 runs (cell with vacuum): from 38 s (84 atoms, 4 k-points, 5 steps) to 2.6 min (126 atoms, 12 k-points, 8 steps) on 16 vCPUs (AMD EPYC), summing to 10 min.", "r²SCAN single point, 19 runs: from 13 s (42 atoms, 3×3×3 k-mesh) to 9.6 min (126 atoms, 48 k-points, cell with vacuum) on 16 vCPUs (AMD EPYC), summing to 26 min.", "r²SCAN single point with band energies, 6 runs: from 9 s (42 atoms, 12 k-points, bands at 1 k-point) to 3.6 min (126 atoms, 15 k-points, bands at 17 k-points, cell with vacuum) on 16 vCPUs (AMD EPYC), summing to 12 min.", "HSE06 single point with band energies (42 atoms, 12 k-points, bands at 1 k-point): 35 s on 16 vCPUs (AMD EPYC).", "HSE06 single point, 4 runs (84 atoms, cell with vacuum): from 2.1 min (4 k-points) to 3.6 min (6 k-points) on 16 vCPUs (AMD EPYC), summing to 11 min.", "Together these used 23 vCPU-hours.", "These runs were for 5 cuts of its faces together."]}}